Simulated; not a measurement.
{"material": "amorphous Si₄₆Al₃₁Mg₂₃ oxide", "family": "silicate glasses and oxynitrides", "design": {"base": "Si", "second": "Al", "second_percent": 31, "third": "Mg", "third_percent": 23, "fourth": null, "fourth_percent": 0, "nitrogen": 0}, "nominal_atomic_percent": {"Al": 11.85, "Mg": 8.8, "O": 61.76, "Si": 17.59}, "method": "One cell of this glass, which learned potentials quenched from the melt and DFT then relaxed. One cell's values scatter about the glass's. Springs kept the hot anions from pairing. So fast a quench leaves more disorder than a real glass has, and the composition may really crystallise or unmix. VASP then calculated the cells in r²SCAN+rVV10 at one k-point, without spin. A learned potential proposes how the ions follow a strain or a field, and directions in which it slides are pinned. That can leave one cell's modulus a fifth too high. The moduli are Voigt's averages, an upper bound. Neighbours are counted within 1.32 times the cation's usual distance to its three nearest anions, and their means are over the cations. The mean bond length averages each kind of bond's median. The formation energy is from the elements' crystals and molecules, with no correction. The electrons' responses are plain r²SCAN's. The spectrum is of independent electrons on a finer mesh, with the empty bands raised by HSE06's shift. Tauc's line is fitted where α is 30,000 to 200,000 per cm, and no gap is given where it ends well below the cells' lowest transitions. The index is at 633 nm, from ε∞ in a finite field, with that spectrum's dispersion.", "check_against_measurements": {"summary": "Against measurements on dense films and bulk glasses of oxides and oxynitrides, this method's mean error, and its root-mean-square error in a change, were: density 1% low and 5% (45 cases); Young's modulus 18% low and 21% (29 cases); index 1% high and 3% (34 cases); dielectric constant κ 3% low and 37% (76 cases); Tauc gap 13% low and 23% (31 cases, and 1 with no value). Over amorphous materials of all sorts, they were 1% high and 2% for 50 bond lengths, and 1% high and 13% for 53 coordination numbers. No formation energy or thermal conductivity was compared.", "properties": {"density": {"bar": "met", "least_change_taken_as_resolved": "12%"}, "Young's modulus": {"bar": "missed, with an error in a change of 21% (23% among films), against a bar of 11% and 64% for predicting no change", "least_change_taken_as_resolved": "26%"}, "refractive index": {"bar": "missed, with an error in a change of 4.1% among films, against a bar of 3.5% and 19% for predicting no change", "least_change_taken_as_resolved": "7%"}, "dielectric constant κ": {"bar": "missed, with an error in a change of 37% (45% among films), against a bar of 15% and 90% for predicting no change", "least_change_taken_as_resolved": "45%"}, "Tauc gap": {"bar": "missed, with an error in a change of 23%, against a bar of 9% and 39% for predicting no change", "least_change_taken_as_resolved": "26%"}, "mean bond length": {"bar": "missed, with an error in a change of 2.7% among films, against a bar of 2% and 22% for predicting no change", "least_change_taken_as_resolved": "4%"}, "mean coordination number": {"bar": "missed, with an error in a change of 13% (15% among films), against a bar of 10% and 69% for predicting no change", "least_change_taken_as_resolved": "17%"}}}, "atoms_in_the_cell": {"Al": 12, "Mg": 9, "O": 63, "Si": 18}, "density_g_per_cm3": 2.735, "youngs_modulus_gpa": 95.608, "mean_coordination": 4.41, "mean_bond_length_angstrom": 1.806, "formation_energy_ev_per_atom": -3.063, "static_dielectric_constant": 6.727, "refractive_index": 1.579, "tauc_gap_ev": 6.285, "bulk_modulus_gpa": 70.545, "shear_modulus_gpa": 37.519, "electronic_dielectric_constant": 2.46, "hse06_gap_between_levels_at_gamma_ev": 5.5, "failures": [], "structure_from_the_learned_potential": {"cubic_cell_side_angstrom": 10.787, "positions_angstrom": {"Al": [[2.233, 0.752, 5.882], [9.575, 9.453, 9.93], [5.904, 6.085, 9.842], [3.512, 7.405, 9.458], [5.374, 5.21, 2.575], [3.96, 4.476, 7.914], [1.04, 7.366, 0.027], [2.92, 3.999, 3.456], [8.251, 6.625, 5.219], [5.986, 0.063, 2.279], [6.652, 9.238, 6.261], [6.064, 8.635, 0.674]], "Mg": [[0.662, 5.982, 7.874], [1.453, 8.762, 7.801], [5.992, 2.536, 3.112], [10.234, 10.772, 5.431], [9.598, 3.793, 4.857], [0.559, 5.676, 3.017], [6.268, 3.063, 8.927], [8.019, 0.314, 8.165], [9.747, 3.308, 8.048]], "O": [[0.981, 7.655, 3.81], [6.672, 2.535, 5.288], [2.366, 4.752, 7.244], [9.628, 6.673, 7.766], [0.36, 10.006, 9.283], [2.507, 5.286, 2.312], [2.424, 2.537, 2.73], [2.475, 4.52, 10.5], [9.974, 6.277, 4.947], [8.693, 10.72, 10.725], [5.587, 8.845, 4.985], [5.066, 6.725, 3.297], [9.796, 7.419, 2.318], [7.669, 8.105, 0.802], [7.243, 6.729, 8.948], [7.785, 4.882, 5.462], [4.652, 3.941, 3.544], [0.128, 4.443, 9.139], [1.754, 4.541, 4.641], [10.536, 9.94, 2.999], [3.596, 10.626, 6.415], [3.386, 1.77, 0.308], [0.477, 5.787, 0.678], [0.513, 3.161, 0.671], [9.144, 1.698, 4.996], [7.477, 7.384, 3.872], [7.603, 7.728, 6.536], [1.592, 7.271, 9.127], [1.223, 7.352, 6.456], [6.062, 10.343, 0.397], [8.55, 9.102, 8.522], [7.687, 10.763, 6.182], [4.378, 5.89, 8.876], [6.849, 4.27, 2.24], [8.544, 5.691, 0.804], [0.033, 3.755, 6.422], [6.914, 1.476, 1.467], [4.534, 1.02, 2.554], [8.783, 3.14, 0.855], [5.78, 9.044, 2.431], [1.157, 0.591, 4.476], [4.747, 5.308, 0.91], [9.863, 1.327, 8.284], [1.12, 8.571, 1.278], [6.721, 4.435, 10.295], [0.966, 0.041, 6.986], [9.96, 7.838, 10.548], [7.813, 3.264, 7.572], [4.042, 0.412, 8.971], [5.514, 4.226, 7.046], [4.149, 2.979, 8.872], [1.985, 0.224, 1.949], [10.141, 4.084, 2.981], [6.855, 0.588, 3.769], [2.874, 7.025, 0.343], [5.827, 9.78, 7.687], [1.708, 1.619, 9.011], [6.991, 1.381, 9.466], [10.398, 1.547, 2.411], [3.42, 8.788, 8.312], [2.442, 2.445, 6.085], [5.176, 7.68, 10.355], [10.059, 8.885, 5.517]], "Si": [[7.619, 1.175, 5.043], [7.69, 4.335, 0.841], [8.959, 7.216, 0.934], [0.518, 0.633, 8.472], [3.146, 5.514, 0.838], [8.317, 7.495, 8.057], [0.831, 4.461, 10.568], [0.709, 0.48, 2.906], [7.258, 0.678, 0.1], [6.91, 3.819, 6.342], [4.254, 10.101, 7.797], [3.289, 1.729, 9.492], [1.629, 3.831, 6.103], [0.158, 7.585, 5.296], [0.248, 8.468, 2.58], [3.115, 1.397, 1.857], [10.139, 2.998, 1.776], [5.98, 7.968, 3.706]]}}, "structure_relaxed_by_dft": {"cubic_cell_side_angstrom": 10.767, "positions_angstrom": {"Al": [[2.242, 0.755, 5.863], [9.567, 9.447, 9.923], [5.883, 6.077, 9.84], [3.507, 7.403, 9.427], [5.379, 5.199, 2.584], [3.946, 4.472, 7.89], [1.035, 7.357, 0.025], [2.919, 3.997, 3.457], [8.231, 6.612, 5.203], [5.967, 0.056, 2.278], [6.655, 9.22, 6.259], [6.033, 8.62, 0.678]], "Mg": [[0.666, 5.969, 7.864], [1.445, 8.747, 7.778], [5.984, 2.525, 3.094], [10.215, 10.76, 5.448], [9.58, 3.795, 4.836], [0.567, 5.658, 3.01], [6.249, 3.052, 8.904], [7.996, 0.314, 8.149], [9.715, 3.311, 8.039]], "O": [[0.981, 7.635, 3.804], [6.657, 2.521, 5.267], [2.348, 4.749, 7.234], [9.62, 6.657, 7.763], [0.368, 9.99, 9.27], [2.523, 5.284, 2.31], [2.405, 2.541, 2.731], [2.492, 4.515, 10.484], [9.953, 6.259, 4.937], [8.686, 10.705, 10.729], [5.577, 8.829, 4.997], [5.054, 6.697, 3.33], [9.775, 7.39, 2.316], [7.62, 8.045, 0.824], [7.231, 6.707, 8.947], [7.76, 4.876, 5.437], [4.65, 3.922, 3.531], [0.135, 4.434, 9.121], [1.741, 4.551, 4.626], [10.5, 9.914, 3.001], [3.619, 10.637, 6.399], [3.393, 1.784, 0.317], [0.492, 5.776, 0.68], [0.527, 3.144, 0.667], [9.135, 1.704, 4.973], [7.467, 7.387, 3.86], [7.594, 7.704, 6.531], [1.586, 7.268, 9.108], [1.231, 7.324, 6.449], [6.063, 10.328, 0.41], [8.538, 9.083, 8.521], [7.691, 10.74, 6.168], [4.367, 5.878, 8.859], [6.852, 4.265, 2.235], [8.556, 5.655, 0.78], [0.019, 3.751, 6.41], [6.882, 1.499, 1.469], [4.514, 1.009, 2.563], [8.769, 3.109, 0.826], [5.746, 9.021, 2.432], [1.156, 0.582, 4.469], [4.77, 5.338, 0.909], [9.841, 1.325, 8.259], [1.112, 8.559, 1.276], [6.7, 4.415, 10.272], [0.985, 0.044, 6.978], [9.934, 7.827, 10.536], [7.784, 3.255, 7.549], [4.027, 0.401, 8.975], [5.479, 4.223, 6.998], [4.141, 2.974, 8.844], [1.968, 0.225, 1.935], [10.12, 4.073, 2.961], [6.85, 0.565, 3.754], [2.869, 7.027, 0.335], [5.837, 9.779, 7.686], [1.7, 1.633, 9.006], [6.979, 1.379, 9.45], [10.361, 1.529, 2.398], [3.419, 8.77, 8.269], [2.435, 2.45, 6.057], [5.157, 7.687, 10.315], [10.051, 8.871, 5.523]], "Si": [[7.612, 1.166, 5.022], [7.681, 4.313, 0.827], [8.935, 7.188, 0.932], [0.522, 0.64, 8.459], [3.159, 5.522, 0.836], [8.306, 7.476, 8.053], [0.846, 4.449, 10.548], [0.694, 0.472, 2.903], [7.251, 0.691, 0.111], [6.884, 3.811, 6.315], [4.258, 10.09, 7.784], [3.283, 1.731, 9.481], [1.615, 3.834, 6.087], [0.162, 7.563, 5.293], [0.241, 8.447, 2.579], [3.102, 1.398, 1.859], [10.121, 2.982, 1.76], [5.959, 7.958, 3.709]]}}, "run_times": ["melt and quench on the learned potential PET-MAD-S 1.6, 6 runs (99 to 102 atoms): 4,130 to 5,394 s each on 4 vCPUs (AMD EPYC).", "r²SCAN+rVV10 relaxation in VASP, 6 runs (99 to 102 atoms): 166 to 466 s each on 16 vCPUs (AMD EPYC, Intel Xeon).", "r²SCAN response to a field in VASP, 4 runs (102 atoms): 457 to 786 s each on 16 vCPUs (AMD EPYC, Intel Xeon).", "r²SCAN+rVV10 force constants in VASP, 4 runs (102 atoms): 390 to 829 s each on 16 vCPUs (AMD EPYC).", "r²SCAN+rVV10 elastic constants in VASP, 6 runs (99 to 102 atoms): 597 to 919 s each on 16 vCPUs (AMD EPYC, Intel Xeon).", "HSE06 levels in VASP, 4 runs (102 atoms): 93 to 124 s each on 16 vCPUs (Intel Xeon).", "r²SCAN optical spectrum in VASP, 4 runs (102 atoms): 310 to 708 s each on 16 vCPUs (AMD EPYC, Intel Xeon)."]}